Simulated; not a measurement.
{"formula": "Li2ZrF6", "space_group": "P2_1/c", "property": "orbital make-up of the electronic states", "method": {"name": "r²SCAN, with Löwdin's projections of the states", "program": "our DFT code", "known_error": "In our tests on 61 crystals, our DFT code and VASP agreed within 0.05 eV on a centre and 1 point on a share nine times in ten, but another choice of orbitals often changes a share by 10 to 60% of itself, and typically moves a centre by 0.1 eV, or by 0.3 for an early metal's d and 0.7 for a metal's p."}, "notes": ["Our DFT code projects the states on free atoms' orbitals, made orthogonal by Löwdin's method, and our own script averages over energy, so counts and shares are approximate.", "A shell's centre is the mean energy of the middle 80% of its filled states, over all its element's atoms, and its marks are the means around their 10% and 90% points. Its count includes its share of the bonds, so a formally empty shell has one too.", "What a shell has below the lowest energy that is counted, as in the 2s bands of N, O and F, is left out, so its count can be short.", "Energies are from the valence-band top, and states are counted down to −12 eV. A shell may have gaps between its marks, so its centre is a mean and needn't be a level. Weight in a distant band can pull a mark far out, and the centre too.", "The shares of the highest filled and the lowest empty state are means over any states that are degenerate with them. Those within 0.3 eV can differ, since a flatter band nearby can outweigh that state.", "The rest of the states lies in shells that aren't named, such as most elements' outer s, or in no orbital, as between the atoms. Most metals' empty p shells aren't projected on, so their neighbours' counts and shares take in part of that weight.", "The remaining notes are on the crystal's structure and ground state.", "The measured crystal that matches it was made under high pressure, and may be only metastable at normal pressure.", "The gap of a halide in r²SCAN is typically 25 to 35% too narrow, by our tests."], "values": {"filled_shells": {"Zr 4d": {"electrons_per_atom": 1.5, "centre_eV": -2.81, "lower_mark_eV": -3.6, "upper_mark_eV": -1.4}, "F 2p": {"electrons_per_atom": 5.6, "centre_eV": -1.53, "lower_mark_eV": -3.2, "upper_mark_eV": -0.3}}, "shares_within_0.3_eV_of_the_valence_band_top_percent": {"F 2p": 99, "the rest": 1}, "shares_within_0.3_eV_of_the_conduction_band_bottom_percent": {"Zr 4d": 83, "F 2p": 13, "the rest": 4}, "shares_of_the_highest_filled_state_percent": {"F 2p": 99}, "shares_of_the_lowest_empty_state_percent": {"Zr 4d": 87, "F 2p": 11, "the rest": 2}}, "structure": {"cell": {"a": 7.444, "b": 4.904, "c": 10.898, "beta": 107.04}, "sites": [["Li", "4e", 0.0369, 0.0339, 0.1601], ["Li", "4e", 0.4078, 0.0021, 0.8057], ["Zr", "4e", 0.2547, 0.0115, 0.5015], ["F", "4e", 0.0454, 0.7292, 0.0428], ["F", "4e", 0.1024, 0.6343, 0.8237], ["F", "4e", 0.2472, 0.1388, 0.902], ["F", "4e", 0.249, 0.2582, 0.1546], ["F", "4e", 0.3993, 0.7296, 0.1541], ["F", "4e", 0.4549, 0.686, 0.9259]], "relaxed_in": "r²SCAN", "starting_structure": "a measured one from the Crystallography Open Database"}, "ground_state": {"method": "r²SCAN", "program": "our DFT code", "energy_above_hull_meV_per_atom": 0, "magnetic_order": "none"}, "run_times": {"this_property": ["Our DFT code, r²SCAN single point with density of states (36 atoms, 60 k-points, 576-point k-mesh for the density of states): 62 s on 16 vCPUs (AMD EPYC)."]}}